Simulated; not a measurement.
{"formula": "SrZrO3", "space_group": "Imma", "property": "dielectric response", "method": {"name": "r²SCAN perturbation theory, at 0 K", "program": "dft", "known_error": "In our tests against measurements, in r²SCAN, electronic permittivities under 5, in transition metals' compounds, were typically 10% off (4 crystals), and static ones over 40 were from 6 to 130% too high, the largest worst (8, mostly measured at room temperature)."}, "notes": ["The indices and the reflectance, at normal incidence, hold well below the gap and above the vibrations, and the polarisability is by Clausius and Mossotti's relation. A single permittivity is a mean over directions, and the single index and the reflectance follow from the mean electronic permittivity. The principal indices are listed lowest first, and the birefringence is their spread.", "Tensors have x along a and y in the plane of a and b, and a Born tensor is that of the atom at its site's listed position, with a row for each direction of the field. An element's sites are numbered in the structure's order.", "The listed frequencies are harmonic, at Γ and transverse, with each degenerate set given once. Stability away from Γ wasn't calculated.", "The remaining notes are on the crystal's structure and ground state.", "The gap in r²SCAN is typically 20 to 30% too narrow, by our tests."], "values": {"static_permittivity": 40.1, "electronic_permittivity": 4.24, "ionic_permittivity": 35.9, "refractive_index": 2.06, "principal_refractive_indices": [2.052, 2.057, 2.069], "birefringence": 0.017, "reflectance_below_the_gap": 0.12, "electronic_polarisability_Å3_per_formula_unit": 8.63, "static_permittivity_tensor": [[56.4, 0, 0], [0, 36.6, 0], [0, 0, 27.4]], "electronic_permittivity_tensor": [[4.21, 0, 0], [0, 4.23, 0], [0, 0, 4.28]], "born_charges_e": [{"site": "Sr", "mean": 2.47, "tensor": [[2.46, 0, 0], [0, 2.38, 0], [0, 0, 2.59]]}, {"site": "Zr", "mean": 5.86, "tensor": [[5.75, 0, 0], [0, 5.91, -0.32], [0, 0.55, 5.91]]}, {"site": "O1", "mean": -2.78, "tensor": [[-1.74, 0, 0], [0, -4.55, 0], [0, 0, -2.04]]}, {"site": "O2", "mean": -2.78, "tensor": [[-3.24, 0, -1.38], [0, -1.87, 0], [-1.33, 0, -3.23]]}], "infrared_active_frequencies_cm-1": [88, 139, 169, 193, 199, 220, 222, 284, 323, 331, 491, 499, 527], "permittivity_that_each_adds": [11.9, 3.74, 0.78, 0.01, 5.91, 4.71, 5.66, 0.02, 0.48, 0.69, 0.65, 0.77, 0.55], "other_optical_frequencies_cm-1": [76, 84, 131, 142, 148, 226, 259, 309, 380, 389, 417, 546, 554, 798], "highest_polar_longitudinal_frequency_cm-1": 725}, "measured": ["Measured on SrZrO3 (Pnma): static permittivity 30 (ceramic, at 7 GHz).", "Measured on SrZrO3 (Pnma): static permittivity 30 (ceramic, at 11 GHz).", "Measured on SrZrO3 (Pnma): static permittivity 31 (ceramic, at 9 GHz, wet-process (coprecipitated) powder)."], "structure": {"cell": {"a": 5.825, "b": 8.181, "c": 5.843}, "sites": [["Sr", "4e", 0, 0.25, 0.4895], ["Zr", "4a", 0, 0, 0], ["O", "4e", 0, 0.25, 0.9179], ["O", "8g", 0.25, 0.0451, 0.25]], "relaxed_in": "r²SCAN", "starting_structure": "a calculated one from the Materials Project"}, "ground_state": {"method": "r²SCAN", "program": "dft", "energy_above_hull_meV_per_atom": 0, "magnetic_order": "none"}, "notes_on_the_results": {"notes": ["Of the 35.9 that the ions add to the mean permittivity, 11.9 comes from the vibration at 88 cm⁻¹ (kinetic energy 50% O and 44% Sr), 5.91 from that at 199 cm⁻¹ (56% Zr and 42% O) and 5.66 from that at 222 cm⁻¹ (55% O and 45% Zr). The polar vibrations' mean frequency, weighted by what each adds and taken over inverse squares, is 129 cm⁻¹.", "The lowest optical vibration's kinetic energy is 52% O and 48% Sr, and the highest one's 100% O.", "The structure's symmetry forbids piezoelectricity."]}, "run_times": {"this_property": ["r²SCAN DFPT Γ-point phonons, permittivity and Born charges with their ground state (10 atoms, 4×4×4 k-mesh, further k-points of its own for the field's response): 20 s on 16 vCPUs (AMD EPYC)."]}}